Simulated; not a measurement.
{"material": "amorphous Sn₄₈Zn₃₄W₁₈ oxide", "nominal_atomic_percent": {"O": 64.79, "Sn": 16.9, "W": 6.34, "Zn": 11.97}, "how_its_cells_were_made": "The learned potential PET-MAD-S 1.6 cooled 6 melts of about 100 atoms (starting temperature 3100 to 3900 K) at 67 to 86 K/ps, with its pressure corrected to DFT's, to 45% of their starting temperature, and then to 300 K in a few ps. VASP, in r²SCAN+rVV10 without spin, then relaxed each glass's atoms and volume at 0 K. Springs kept the hot anions from pairing. So fast a quench leaves more disorder than a real glass has, and the composition may really crystallise or unmix.", "cell": "Number 4 of 6. One cell's values scatter about the glass's.", "atoms_in_the_cell": {"O": 64, "Sn": 17, "W": 6, "Zn": 12}, "structure": {"method": "A learned potential's quench, last relaxed in r²SCAN+rVV10 by our DFT code.", "cubic_cell_side_angstrom": 10.937, "positions_angstrom": {"O": [[1.61, 4.11, 9.98], [6.62, 4.91, 6.74], [6.36, 6.85, 4.56], [4.66, 6.49, 7.03], [5.57, 5.46, 2.07], [4.48, 0.28, 7.05], [5.44, 8.18, 1.86], [6.97, 0.2, 8.25], [2.55, 4.5, 2.3], [8.12, 1.32, 10.61], [2.91, 7.01, 1.14], [3.14, 7.41, 3.92], [9.19, 6.89, 2.48], [0.76, 10.16, 8.85], [0.9, 8.51, 2.59], [5.39, 2.09, 9.77], [0.42, 5.47, 1.26], [5.2, 2.75, 5.79], [0.27, 3.16, 3.05], [10.0, 8.06, 0.07], [8.52, 1.54, 2.97], [9.75, 8.42, 8.61], [2.74, 2.3, 0.74], [8.68, 3.99, 1.68], [9.96, 10.51, 2.22], [3.98, 1.14, 4.17], [6.1, 0.42, 2.49], [0.83, 5.77, 4.52], [5.24, 9.56, 4.59], [2.97, 8.69, 7.37], [4.61, 7.27, 10.18], [10.09, 9.17, 4.34], [1.89, 0.62, 6.73], [2.51, 1.22, 9.28], [3.56, 3.3, 7.68], [6.0, 8.71, 7.2], [10.9, 2.38, 8.12], [8.67, 7.08, 5.95], [10.77, 0.53, 4.73], [0.23, 7.61, 6.39], [7.32, 3.56, 4.34], [4.91, 2.58, 2.26], [4.03, 10.18, 1.79], [9.71, 5.39, 9.89], [1.56, 9.22, 0.17], [1.41, 7.16, 9.39], [9.31, 5.0, 4.77], [6.95, 0.84, 5.03], [3.96, 9.75, 9.69], [8.32, 10.1, 6.06], [7.76, 2.85, 8.11], [2.01, 9.75, 4.76], [3.93, 4.83, 4.69], [7.61, 9.34, 3.2], [7.4, 9.17, 10.08], [7.41, 6.89, 8.48], [1.58, 0.45, 2.57], [1.87, 2.86, 5.47], [9.55, 4.87, 7.26], [7.76, 6.65, 0.19], [10.82, 2.16, 0.23], [0.98, 5.16, 7.14], [4.21, 4.54, 10.46], [9.49, 2.5, 5.55]], "Sn": [[1.07, 3.53, 1.21], [2.83, 10.47, 8.21], [0.33, 1.8, 6.19], [3.43, 2.91, 9.7], [9.25, 3.35, 3.47], [3.65, 8.71, 0.44], [3.47, 1.72, 6.04], [8.15, 3.79, 6.28], [8.82, 10.85, 4.18], [3.44, 1.11, 2.22], [6.69, 6.95, 6.58], [4.69, 6.33, 3.57], [4.62, 4.57, 6.54], [5.94, 2.14, 3.91], [10.91, 4.34, 8.74], [9.4, 5.63, 0.94], [6.31, 10.47, 6.4]], "W": [[8.33, 7.79, 9.71], [7.05, 1.65, 9.25], [10.71, 5.95, 5.96], [0.78, 10.03, 3.56], [0.48, 8.57, 9.84], [5.85, 9.65, 2.92]], "Zn": [[1.59, 6.63, 2.52], [2.84, 5.96, 10.43], [4.52, 8.03, 8.41], [1.97, 4.16, 4.09], [4.28, 4.16, 1.44], [9.68, 8.64, 2.09], [9.44, 1.18, 1.22], [5.85, 6.53, 0.5], [9.63, 8.79, 6.39], [0.61, 1.22, 9.66], [2.92, 8.21, 5.59], [8.23, 6.67, 4.03]]}}, "density": {"method": "The volume that VASP's r²SCAN+rVV10 gave after the learned potential's quench.", "known_error": "It was 4% from the measured density (root mean square) in 45 oxide glasses and dense films.", "g_per_cm3": 6.26}, "thermal_conductivity": {"method": "Calculated by the harmonic theory of Allen and Feldman, in r²SCAN+rVV10 without spin, by our plane-wave PAW DFT code. That relaxed the cell's atoms again at its volume, to 0.003 eV/Å, and found its force constants by perturbation theory, at 500 eV and Γ. They were interpolated to 4×4×4 wavevectors, with the long-ranged forces of the Born charges. A mode's diffusivity sums its couplings to the others by the heat flux, and we gave that sum's delta function a Gaussian's standard deviation of 1 meV, which is four spacings of the lower half of the modes. The modes have Bose–Einstein statistics, and the structure is frozen at every temperature. Anharmonicity, the long free paths of sound waves, any electrons' heat and a film's interfaces are left out.", "known_error": "It usually reads low, and it failed its check on films. For about 55 bulk oxide glasses at room temperature, it gave a median 0.8 of the measured value, and 0.65 to 1.1 for eight in ten. About a quarter of those were measured as diffusivities, which we multiplied by our own heat capacities. For 19 oxide and nitride films the median was 0.8 too, but that range was 0.5 to 1.6, and it predicted the changes between one laboratory's films no better than assuming none. In–Zn and In–Ga–Zn oxides read 0.45 to 0.75, and no oxide of Hf or Zr could be checked. Other temperatures are nearly unchecked, and the cold values can be much lower still, as Si₃N₄'s was at 100 K.", "at_300_k_w_per_m_k": 0.657, "along_x_y_and_z_at_300_k_w_per_m_k": [0.657, 0.648, 0.665], "by_temperature_w_per_m_k": {"100 K": 0.383, "150 K": 0.495, "200 K": 0.569, "250 K": 0.62, "300 K": 0.657, "400 K": 0.702, "500 K": 0.727, "600 K": 0.742}}, "dielectric_response": {"method": "Perturbation theory in r²SCAN+rVV10 by our DFT code, on a shifted 2×2×2 mesh, with the ions' part from the harmonic modes at Γ. One soft mode can dominate that part in a cell.", "known_error": "These weren't themselves checked against measurements. In 356 oxide cells both constants were a median 2% above those of a method in VASP, whose static constant erred by about 25% against measured oxides. That one was 1.6 to 1.8 times too high for five of nine films with much La or Zr, and only 0.4 to 0.6 of the four highest measured constants, those of Nb₂O₅, SrTa₂O₆, LaLuO₃ and a bismuth borate.", "electronic_dielectric_constant": 4.03, "static_dielectric_constant": 13.0, "mean_born_charges_e": {"O": -1.97, "Sn": 4.09, "W": 4.89, "Zn": 2.27}}, "run_times": ["r²SCAN+rVV10 relaxation, perturbation theory with a field and Allen–Feldman sums in our DFT code (99 atoms): 769 s on 16 vCPUs (AMD EPYC)."]}